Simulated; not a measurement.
{"formula": "AgCoO3", "space_group": "P-1", "property": "refractive index and optical absorption", "method": {"name": "r²SCAN+U by independent particles, moved to HSE06's gap, without excitons, local fields, phonons or spin–orbit coupling", "program": "dft"}, "notes": ["The onsets share the error of HSE06's gap. In our tests on eight compounds of Cr, Fe, Co or Ni without moments, HSE06's gap was always wider than the measured one, by 0.5 to 2.3 eV, about as much as it lay above plain r²SCAN's.", "Coordinates of k are in the reciprocal axes of the conventional cell.", "The remaining notes are on the crystal's structure and ground state.", "In a compound of low-spin Fe, Co or Ni without moments, the gap in r²SCAN+U can be too wide as well as too narrow."], "caution": "Some of these results are doubtful; see the notes after them.", "structure": {"cell": {"a": 4.842, "b": 4.969, "c": 5.266, "alpha": 68.94, "beta": 86.63, "gamma": 64.01}, "sites": [["Ag", "2i", 0.1666, 0.2085, 0.4595], ["Co", "2i", 0.3363, 0.8182, 0.0187], ["O", "2i", 0.0322, 0.0249, 0.2218], ["O", "2i", 0.3109, 0.2289, 0.8086], ["O", "2i", 0.4295, 0.3837, 0.2167]], "relaxed_in": "r²SCAN+U (U = 2.3 eV on Co)", "starting_structure": "a calculated one from the Materials Project"}, "values": {"refractive_index_at_long_wavelengths": 3.83, "electronic_permittivity": 14.7, "refractive_index_at_589_nm": 3.72, "refractive_index_at_589_nm_by_polarisation": {"at 51° from a": 3.11, "at 12° from b": 3.97, "at 43° from a": 4.17}, "birefringence_at_long_wavelengths": 1.419, "birefringence_at_589_nm": 1.056, "abbe_number": null, "onset_of_direct_absorption_at_1_per_μm_eV": 1.09, "onset_above_band_gap_eV": 0.0, "onset_of_direct_absorption_at_10_per_μm_eV": 1.37, "direct_absorption_at_589_nm_per_μm": 56, "efficiency_of_an_ideal_solar_cell_0.5_μm_thick_by_direct_absorption_percent": 32.5}, "ground_state": {"method": "r²SCAN+U", "program": "dft", "energy_above_hull_meV_per_atom": 186, "magnetic_order": "none"}, "notes_on_the_results": {"notes": ["The shift to HSE06's gap, of 0.78 eV, is probably set by d or f levels. It would then be false for the other transitions, and this spectrum far from the real one.", "Every transition is moved up by 0.78 eV, which makes the least direct gap 1.09 eV, as in HSE06. That is also its band gap.", "The transition across r²SCAN+U's least direct gap, at the zone-boundary point k = (0, 0.5, 0), is weak: its Kane energy 2|p|²/m is 0.14 eV, as a mean over polarisations. No transition at that point up to 3.0 eV higher has a mean Kane energy of 1 eV.", "Some polarisation reaches 1 per μm at 1.09 eV, and at 1.29 eV all of them do, a spread of 0.20 eV. The first polarisation lies at 52° from a and the last at 47° from a, 82° apart.", "Up to 8 eV, the mean ε₂, smoothed by 0.1 eV, has peaks of 18 at 1.6 eV and 8.2 at 4.5 eV.", "Light of 589 nm lies above the direct gap, so the index there is the real part of a complex one, which we haven't tested and which can change fast with the wavelength. The mean index doesn't rise from 656 nm to 486, where it is 3.99 and 2.85, so it has no Abbe number.", "Sunlight (AM1.5G) offers 44.5 mA/cm² above the band gap of 1.09 eV, of which a film 500 nm thick on a mirror, with no reflection at its front, absorbs 44.4. With only the radiative loss of a perfect absorber with that gap, a film's efficiency would be 32.5%. That is as uncertain as the absorption near the edge.", "The shift exceeds the gap that it corrects, so the strength of the absorption near the edge is uncertain.", "If this gap lies between the filled and the empty d levels of Co, HSE06 may overstate it, since in pyrite it sets such levels over 1 eV farther apart than GW does (Zhang and Jiang, 2021, Front. Chem. 9, 747972). The onsets would then be too high, and the index too low."], "on_the_method": {"known_error": "In our test on pyrite, in which so large a shift was set by d levels, this method put the edge of absorption over 1 eV too high."}}, "run_times": {"this_property": ["HSE06 single point with band energies (10 atoms, 150 k-points, bands at 11 k-points): 29 s on 16 vCPUs (Intel Xeon).", "r²SCAN+U single point with independent-particle optics (10 atoms, 384 k-points, 90 bands, k·p interpolation between the k-points): 65 s on 16 vCPUs (Intel Xeon).", "r²SCAN+U single point with independent-particle optics (10 atoms, 384 k-points, 1 k-point for the optics, 22 empty bands): 21 s on 16 vCPUs (Intel Xeon).", "Together these used 31 vCPU-minutes."]}}